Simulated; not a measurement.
{"formula": "MgWB4", "space_group": "Immm", "property": "Bader charges", "method": {"name": "r²SCAN, with Bader's analysis of the density", "program": "our DFT code", "known_error": "In our tests on over 100 crystals, our DFT code's and VASP's mean charges of an element differed by 0.01 e in the median, and by about 0.3 e at most, in perchlorates, where our DFT code's match a calculation with all the electrons."}, "notes": ["A Bader charge is not an oxidation state: in a salt it's usually smaller, and in an alloy it also counts how the atoms share the space.", "Our own script averages the atoms' charges, and gives any maximum of the density on a bond between two like atoms of a non-metal or metalloid to those atoms.", "Electrons between the atoms, as in an electride, count as an atom's unless the density has a maximum there.", "The values leave out spin–orbit coupling."], "structure": {"cell": {"a": 3.021, "b": 5.265, "c": 6.624}, "sites": [["Mg", "2a", 0, 0, 0], ["W", "2c", 0.5, 0.5, 0], ["B", "8l", 0, 0.3378, 0.253]], "relaxed_in": "r²SCAN", "starting_structure": "a calculated one from the Open Quantum Materials Database"}, "values": {"mean_charges_e": {"Mg": 1.69, "W": 1.1, "B": -0.7}, "mean_basin_volumes_Å3": {"Mg": 4.4, "W": 13.1, "B": 8.8}}, "ground_state": {"method": "r²SCAN", "program": "our DFT code", "energy_above_hull_meV_per_atom": 14, "magnetic_order": "none"}, "run_times": {"this_property": ["Our DFT code, r²SCAN single point with Bader charges (6 atoms, 1,728 k-points): 15 s on 4 vCPUs (AMD EPYC)."]}}